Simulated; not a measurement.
{"formula": "Mg3Mn2Al18", "space_group": "Fd-3m", "property": "magnetic moments under pressure", "method": {"name": "r²SCAN, from cells of slightly less and more volume with the shape and atoms relaxed, at 0 K", "program": "dft", "known_error": "In our tests of r²SCAN on three strongly magnetic metals, the net moment's fall with pressure was within 12% of the measured one in two of them, but three times too small in YFe₂, and in 29 crystals whose d ln m/d ln V was 1 or more, another meta-GGA found no magnetic order in half, and typically differed by a factor of two in the rest."}, "notes": ["The remaining notes are on the crystal's structure and ground state.", "r²SCAN can give a metal moments that are too large, or that the real one lacks, and can choose the wrong order."], "values": {"log_moment_slope_with_log_volume": 2.79, "hydrostatic_bulk_modulus_GPa": 79.9}, "structure": {"origin_choice": 2, "cell": {"a": 14.394}, "sites": [["Mg", "8a", 0.125, 0.125, 0.125], ["Mg", "16c", 0, 0, 0], ["Mn", "16d", 0.5, 0.5, 0.5], ["Al", "48f", 0.488, 0.125, 0.125], ["Al", "96g", 0.0582, 0.0582, 0.326]], "relaxed_in": "r²SCAN", "starting_structure": "a calculated one from the Materials Project"}, "ground_state": {"method": "r²SCAN", "program": "dft", "energy_above_hull_meV_per_atom": 0, "magnetic_order": "ferromagnetic"}, "notes_on_the_results": {"notes": ["With 2% less and more volume (steps of 0.02 in ln V), and the shape and atoms relaxed, in the same magnetic order, the pressure changes by +1.68 and −1.51 GPa, which is a bulk modulus of 79.9 GPa.", "The integral of the spin density's size, which is 0.29 μB per atom, changes by −5.66% when squeezed and by +5.52% when stretched, so d ln m/d ln V is 2.79. The net moment changes by −0.225 and +0.264 μB per formula unit."]}, "run_times": {"this_property": ["r²SCAN relaxation in a fixed cell, 3 runs (46 atoms, 5×5×5 k-mesh, spin-polarised, 3 steps): 35 to 50 s each on 16 vCPUs (AMD EPYC), summing to 2.2 min."]}}